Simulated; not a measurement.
{"formula": "PaPS", "space_group": "I4/mmm", "property": "band gap", "method": {"name": "HSE06, without phonons or spin–orbit coupling", "program": "dft", "known_error": "In our tests HSE06 closed several narrow gaps, of up to 0.3 eV, and an optical one of 0.75 eV. A zero can also be false where the real crystal has a lower symmetry."}, "notes": ["The calculation keeps the crystal's symmetry, so it could miss a gap that needs orbitals or charges to order, or atoms to pair.", "The remaining notes are on the crystal's structure and ground state.", "Few compounds of Pa have been made, so a missing competing phase is likelier than usual.", "DFT can miss strong correlation in the 5f bands of protactinium, so the real states at the Fermi level may be quite different."], "caution": "The crystal's structure or ground state is in some doubt; see the notes after the results.", "values": {"band_gap_eV": 0.0, "band_gap_with_spin_orbit_eV": null}, "structure": {"cell": {"a": 3.86, "c": 15.659}, "sites": [["Pa", "4e", 0, 0, 0.1297], ["P", "4c", 0, 0.5, 0], ["S", "4e", 0, 0, 0.3152]], "relaxed_in": "r²SCAN", "starting_structure": "a calculated one from the Alexandria database"}, "ground_state": {"method": "r²SCAN", "program": "dft", "energy_above_hull_meV_per_atom": 15, "band_gap_eV": 0.0, "band_gap_with_spin_orbit_eV": 0.0, "magnetic_order": "none"}, "notes_on_the_results": {"notes": ["HSE06 with spin–orbit coupling wasn't run, since so plain a metal would have no gap with it either.", "The remaining notes are on the crystal's structure and ground state.", "Spin–orbit coupling takes the ground state's density of states at the Fermi level from 0.93 to 1.14 per eV per atom. So large a change may come from a sharp peak, and is then unreliable."]}, "run_times": {"this_property": ["HSE06 single point with band energies (6 atoms, 147 k-points, bands at 11 k-points): 1.9 min on 16 vCPUs (AMD EPYC).", "HSE06 single point (6 atoms, 147 k-points): 18 s on 16 vCPUs (AMD EPYC).", "Together these used 35 vCPU-minutes."]}}